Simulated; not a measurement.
{"formula": "SrFe12B6", "space_group": "R-3m", "property": "Bader charges", "method": {"name": "r²SCAN, with Bader's analysis of the density", "program": "our DFT code", "known_error": "In our tests on over 100 crystals, our DFT code's and VASP's mean charges of an element differed by 0.01 e in the median, and by about 0.3 e at most, in perchlorates, where our DFT code's match a calculation with all the electrons."}, "notes": ["Sites are numbered by element in the order of the structure's list, and are given only where an element's atoms differ by 0.05 e or more.", "A Bader charge is not an oxidation state: in a salt it's usually smaller, and in an alloy it also counts how the atoms share the space.", "Our own script averages the atoms' charges, and gives any maximum of the density on a bond between two like atoms of a non-metal or metalloid to those atoms.", "Electrons between the atoms, as in an electride, count as an atom's unless the density has a maximum there.", "The remaining notes are on the crystal's structure and ground state.", "r²SCAN puts the magnetic metals Cr, Fe and Co too low in energy beside many of their compounds, so one that has been made can seem unstable, most of all where that element is among its competing phases.", "r²SCAN can give a metal moments that are too large, or that the real one lacks, and can choose the wrong order."], "structure": {"cell": {"a": 9.724, "c": 7.501}, "sites": [["Sr", "3a", 0, 0, 0], ["Fe", "18g", 0.3707, 0, 0.5], ["Fe", "18h", 0.0896, 0.9104, 0.3668], ["B", "18h", 0.1501, 0.8499, 0.619]], "relaxed_in": "r²SCAN", "starting_structure": "a guess, made by putting other elements into another crystal's structure, and relaxing or resizing it with learned potentials"}, "values": {"mean_charges_e": {"Sr": 1.35, "Fe": 0.29, "B": -0.81}, "charges_of_unlike_sites_e": {"Fe1": 0.26, "Fe2": 0.32}, "mean_basin_volumes_Å3": {"Sr": 16.2, "Fe": 10.9, "B": 9.6}}, "ground_state": {"method": "r²SCAN", "program": "our DFT code", "energy_above_hull_meV_per_atom": 119, "magnetic_order": "ferromagnetic"}, "run_times": {"this_property": ["Our DFT code, r²SCAN single point with Bader charges (19 atoms, 448 k-points, spin-polarised): 2.1 min on 16 vCPUs (Intel Xeon)."]}}